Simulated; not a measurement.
{"formula": "CoTc2O8", "space_group": "P-3m1", "property": "magnetic ground state among collinear orders", "method": {"name": "r²SCAN+U+rVV10 (U = 2.3 eV on Co)", "program": "dft", "known_error": "On oxides and halides with a U in our tests, it told rightly whether a magnet has a net moment or is an antiferromagnet in 158 of 184, missed measured ordered moments by 0.3 μB on average, and gave an order to 10 of 11 that really have none. Its competing phases and elements may have used any of our builds. Put on one zero, their energies agreed within 0.13 meV per atom in nine of ten, but about one magnetic run in fifty ended in another state."}, "notes": ["The moments are spins alone, and a site's is that within a sphere whose radius is about 0.4 of its atom's shortest bond.", "In our tests on oxides, the gap in r²SCAN with a U missed measured ones by 0.5 eV on average, and was about as often too wide as too narrow."], "caution": "Some of these results are doubtful; see the notes after them.", "structure": {"cell": {"a": 5.711, "c": 5.859}, "sites": [["Co", "1a", 0, 0, 0], ["Tc", "2d", "1/3", "2/3", 0.2927], ["O", "2d", "1/3", "2/3", 0.5813], ["O", "6i", 0.1692, 0.8308, 0.1964]], "relaxed_in": "r²SCAN+U+rVV10 (U = 2.3 eV on Co)", "starting_structure": "a guess, made by putting other elements into another crystal's structure, and relaxing or resizing it with learned potentials"}, "values": {"magnetic_order": "ferromagnetic", "kind_of_order_is_decided_in_this_method": false, "net_moment_μB_per_formula_unit": 3.0, "magnetisation_T": 0.21, "site_moments_μB": {"Co": 2.61}, "list_of_orders": [{"order": "spins opposed in none of the Co–Co pairs at 5.71 Å and all at 5.86 Å", "energy_meV_per_magnetic_atom": -0.1}, {"order": "parallel spins", "energy_meV_per_magnetic_atom": 0}, {"order": "spins opposed in 1/3 of the Co–Co pairs at 5.71 Å and all at 5.86 Å", "energy_meV_per_magnetic_atom": 1.5}, {"order": "spins opposed in 2/3 of the Co–Co pairs at 5.71 Å and none at 5.86 Å", "energy_meV_per_magnetic_atom": 3.1}]}, "ground_state": {"method": "r²SCAN+U+rVV10", "program": "dft", "energy_above_hull_meV_per_atom": 0}, "notes_on_the_results": {"notes": ["By their coarse meshes of k-points, the list's energies can be several meV off.", "The magnetic order is undecided, since the lowest states are too close to rank with confidence. One of them has opposed spins and no net moment, and the values are for another.", "No state is clearly lower than this one, of those found from ten collinear starts. The list's distances and energies, per Co, are from rougher runs with fewer k-points, on the structure relaxed from parallel spins. With the full k-points, and relaxed only where that promised a gain, the best other state lies 0.1 meV per Co lower. That is so slight that parallel spins are shown by convention. The gap depends on the order: in r²SCAN+U+rVV10 and on the same k-points, another state, with opposed spins and no net moment, has a gap that is 0.06 eV wider. The list leaves out further states, from +3.1 up.", "The electrons with a U may settle in several states, and this is the lowest that a search found in this cell."]}}